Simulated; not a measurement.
{"formula": "Zr6FeIn2", "space_group": "P-62m", "property": "orbital make-up of the electronic states", "method": {"name": "r²SCAN, with Löwdin's projections of the states", "program": "our DFT code", "known_error": "In our tests on 61 crystals, our DFT code and VASP agreed within 0.05 eV on a centre and 1 point on a share nine times in ten, but another choice of orbitals often changes a share by 10 to 60% of itself, and typically moves a centre by 0.1 eV, or by 0.3 for an early metal's d and 0.7 for a metal's p."}, "notes": ["Our DFT code projects the states on free atoms' orbitals, made orthogonal by Löwdin's method, and our own script averages over energy, so counts and shares are approximate.", "A shell's centre is the mean energy of the middle 80% of its filled states, over all its element's atoms, and its marks are the means around their 10% and 90% points. Its count includes its share of the bonds, so a formally empty shell has one too.", "Energies are from the Fermi level, and states are counted down to −12 eV, or −17 for Zr 4d, In 5s and In 5p. A shell may have gaps between its marks, so its centre is a mean and needn't be a level. Weight in a distant band can pull a mark far out, and the centre too.", "Densities of states are of both spins, and are converged to about 5%, except beside narrow peaks and in dips. Those at the Fermi level are averaged over about 0.1 eV, so beside a steep edge they take in its tail.", "The rest of the states lies in shells that aren't named, such as most elements' outer s, or in no orbital, as between the atoms. Most metals' empty p shells aren't projected on, so their neighbours' counts and shares take in part of that weight.", "These states are calculated without spin–orbit coupling, which would split In 5p.", "The remaining notes are on the crystal's structure and ground state.", "r²SCAN puts the magnetic metals Cr, Fe and Co too low in energy beside many of their compounds, so one that has been made can seem unstable, most of all where that element is among its competing phases.", "r²SCAN can give a metal moments that are too large, or that the real one lacks, and can choose the wrong order."], "structure": {"cell": {"a": 8.15, "c": 3.396}, "sites": [["Zr", "3f", 0.3847, 0, 0], ["Zr", "3g", 0.7573, 0, 0.5], ["Fe", "1a", 0, 0, 0], ["In", "2d", "1/3", "2/3", 0.5]], "relaxed_in": "r²SCAN", "starting_structure": "a calculated one from the Alexandria database"}, "values": {"filled_shells": {"Zr 4d": {"electrons_per_atom": 3.0, "centre_eV": -1.44, "lower_mark_eV": -3.5, "upper_mark_eV": -0.3}, "Fe 3d": {"electrons_per_atom": 6.8, "centre_eV": -2.09, "lower_mark_eV": -3.0, "upper_mark_eV": -0.8}, "In 5s": {"electrons_per_atom": 1.2, "centre_eV": -5.83, "lower_mark_eV": -7.2, "upper_mark_eV": -2.7}, "In 5p": {"electrons_per_atom": 2.5, "centre_eV": -2.03, "lower_mark_eV": -4.5, "upper_mark_eV": -0.5}}, "states_at_the_fermi_level_per_eV_per_atom": 0.78, "mean_states_per_eV_per_atom_in_ranges_from_the_fermi_level": {"−1.5 to 0 eV": 1.18, "−0.3 to 0 eV": 1.08, "0 to 0.3 eV": 0.93, "0 to 1.5 eV": 0.85}, "shares_at_the_fermi_level_percent": {"Zr 4d": 72, "In 5p": 8, "Fe 3d": 8, "In 5s": 1, "the rest": 11}, "states_at_the_fermi_level_per_eV_per_atom_of_its_element": {"Zr 4d": 0.85, "Fe 3d": 0.55, "In 5s": 0.023, "In 5p": 0.29}}, "ground_state": {"method": "r²SCAN", "program": "our DFT code", "energy_above_hull_meV_per_atom": 53, "magnetic_order": "antiferromagnetic"}, "notes_on_the_results": {"notes": ["Within 1.5 eV of the Fermi level the density of states, per eV and atom and averaged over about 0.1 eV, is highest (1.53) at −1.10 eV. It stays above half of that from −1.53 to +0.42 eV, which reaches beyond those 1.5 eV. Within 1.5 eV of the Fermi level it is lowest (0.72) at +0.75 eV."]}, "run_times": {"this_property": ["Our DFT code, r²SCAN single point with density of states (18 atoms, 165 k-points, 760-point k-mesh for the density of states, spin-polarised): 2.9 min on 16 vCPUs (AMD EPYC)."]}}